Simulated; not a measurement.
{"formula": "La4NiRh", "space_group": "P2_1/m", "property": "Bader charges", "method": {"name": "r²SCAN, with Bader's analysis of the density", "program": "our DFT code", "known_error": "In our tests on over 100 crystals, our DFT code's and VASP's mean charges of an element differed by 0.01 e in the median, and by about 0.3 e at most, in perchlorates, where our DFT code's match a calculation with all the electrons."}, "notes": ["Sites are numbered by element in the order of the structure's list, and are given only where an element's atoms differ by 0.05 e or more.", "A Bader charge is not an oxidation state: in a salt it's usually smaller, and in an alloy it also counts how the atoms share the space.", "Our own script averages the atoms' charges, and gives any maximum of the density on a bond between two like atoms of a non-metal or metalloid to those atoms.", "Electrons between the atoms, as in an electride, count as an atom's unless the density has a maximum there."], "structure": {"cell": {"a": 6.559, "b": 7.082, "c": 7.783, "beta": 107.36}, "sites": [["La", "2e", 0.049, 0.25, 0.3899], ["La", "2e", 0.0498, 0.25, 0.8853], ["La", "4f", 0.4992, 0.0002, 0.2549], ["Ni", "2e", 0.7251, 0.25, 0.5564], ["Rh", "2e", 0.7444, 0.25, 0.0598]], "relaxed_in": "r²SCAN", "starting_structure": "a calculated one from the Alexandria database"}, "values": {"mean_charges_e": {"La": 0.88, "Ni": -1.64, "Rh": -1.88}, "charges_of_unlike_sites_e": {"La1": 0.87, "La2": 0.93, "La3": 0.86}, "mean_basin_volumes_Å3": {"La": 28.4, "Ni": 27.2, "Rh": 31.9}}, "ground_state": {"method": "r²SCAN", "program": "our DFT code", "energy_above_hull_meV_per_atom": 38, "magnetic_order": "none"}, "run_times": {"this_property": ["Our DFT code, r²SCAN single point with Bader charges (12 atoms, 280 k-points): 30 s on 16 vCPUs (AMD EPYC)."]}}